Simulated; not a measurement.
{"material": "CoSi on GaAs(001)", "family": "semiconductors under one contact", "design": {"semiconductor": "GaAs", "face": "(001)", "contact": "CoSi"}, "name": "CoSi on GaAs(001)", "semiconductor": "GaAs", "semiconductor_face": "(001)", "contact": "CoSi", "contact_structure": "FeSi type", "contact_space_group": "P2_13", "spin": "none, so any magnetic order is left out", "terminating_element": null, "segregated_element": null, "method": "Periodic cells of alternating semiconductor and contact, each with two interfaces and its own orientation of the contact, which takes the strain. The learned potential PET-MAD chose each cell's endings and arrangement. Our DFT code then relaxed all but the semiconductor's middle in r²SCAN (PAW, 480 eV). A barrier joins r²SCAN's Fermi level to the bulk's HSE06 band edges through the electrostatic potential in that middle, with spin–orbit coupling in the valence edge. It and the interface energy are means of the cell's two interfaces. The interface energy is against the bulk semiconductor and the strained contact, whose strain energy is the learned potential's, at the chemical potentials given, which are in the middle of any range that is left free, and against the pure element for any added atoms. That with no reservoir has each cell at the potentials that favour it least, of those that the two crystals allow. A relaxation has settled once its forces are under 0.12 eV/Å and the next step promises under 0.03 eV, or once they are under 0.35 eV/Å and two steps have gained under 0.03 eV.", "check_against_measurements": {"summary": "The calculated electron barriers were compared with 84 published values, for cleanly laid metals and a few silicides on 16 semiconductors, and their difference between two semiconductors under one contact was 0.42 eV off (root mean square), or 0.38 eV without two partly finished cases. Diamond, SiC, GaN and ZnO were then set aside, as their barriers had been 0.6 to 1.2 eV off in separate checks of changing the contact, and on the other eleven it was 0.30 eV off, against 0.58 eV for predicting none, with barriers that were 0.16 eV too low on average, and nearly 0.4 eV on ZnS, ZnTe and CdTe. The difference between two contacts on one III–V crystal was worse than predicting none, and so was that between two nitrides or other such compounds on Si or Ge. On Ge, counting a later comparison, six of the seven contacts that were calculated under 0.35 eV measure 0.49 to 0.60. The ordered alloys, InAs, GaSb, AlSb, AlP, BP, BAs, BeTe, CdSe, the polar faces of CdS, compound contacts on any of these but Si and Ge, hole barriers, interface energies and the effect of changing the face are unchecked.", "properties": {"electron barrier": {"bar": "missed, with an error in a change of 0.42 eV, against a bar of 0.40 and 1.50 for predicting no change, once two partly finished cases are counted", "least_change_taken_as_resolved": "0.45 eV"}}, "failed": {"a barrier's change between two contacts on one III–V crystal": "an error in a change of 0.22 eV, against a bar of 0.40 and 0.17 for predicting no change", "a barrier's change between two nitrides or other such compounds on Si or Ge": "an error in a change of 0.36 eV, against a bar of 0.40 and 0.26 for predicting no change"}}, "notes": ["arsenic's chemical potential is against its layers as r²SCAN relaxed them, which lie much further apart than in grey arsenic", "every interface is clean and at 0 K; the search lets the outer 3 to 4 Å of each crystal mix, which for a reactive metal can take up most or all of the contact, as that may be only 11 Å thick", "the search is short and can miss the lowest arrangement, and the barriers have no image lowering or band bending", "the k-mesh is shifted to leave out the zone's centre, so states at a band's very edge aren't sampled; a negative barrier means that the Fermi level lies in the band, and its size is rough", "VASP supplied the band edges' small steps from the k-mesh to the true extrema, and the spin–orbit shift"], "electron_barrier_eV": 0.69, "hole_barrier_eV": 0.54, "hse06_band_gap_eV": 1.23, "interface_energy_J_per_m2": 1.89, "interface_energy_with_no_reservoir_J_per_m2": 2.17, "values_are": "means over the cells", "cells_without_a_result": 0, "barrier_standard_error_eV": 0.1, "barrier_standard_error_is": "from the 0.14 eV by which such a contact's cells usually scatter", "chemical_potentials_against_the_elements_eV": {"Ga": -0.45, "As": -0.45, "Co": -0.49, "Si": -0.49}, "cells": [{"contact_face": "(100)", "contact_strains_percent": [2.3, 2.3], "area_angstrom2": 80.4, "formula": "As35Co56Ga40Si55", "electron_barrier_eV": 0.67, "hole_barrier_eV": 0.56, "interface_energy_J_per_m2": 1.87, "rough_electron_barriers_at_the_semiconductors_upper_and_lower_faces_from_the_field_in_its_middle_eV": [0.51, 0.83], "k_mesh": [4, 4, 1], "largest_force_eV_per_angstrom": 0.058, "relaxation_settled": true, "thickest_mixed_layer_angstrom": 0.0, "contact_atoms": 111, "contact_atoms_over_3.6_angstrom_from_the_semiconductors": 79, "structure_from_the_learned_potential": {"lattice_angstrom": [[4.01, 8.019, 0.0], [-8.019, 4.01, 0.0], [3.83, 0.395, 36.994]], "species": ["Co", "Co", "Co", "Co", "Si", "Si", "Si", "Si", "Si", "Co", "Si", "Co", "Si", "Co", "Co", "Si", "Co", "Co", "Co", "Co", "Si", "Si", "Si", "Si", "Co", "Si", "Si", "Si", "Co", "Co", "Co", "Ga", "Ga", "Ga", "Ga", "Ga", "As", "As", "As", "As", "As", "Ga", "Ga", "Ga", "Ga", "Ga", "As", "As", "As", "As", "As", "Ga", "Ga", "Ga", "Ga", "Ga", "As", "As", "As", "As", "As", "Ga", "Ga", "Ga", "Ga", "Ga", "As", "As", "As", "As", "As", "Ga", "Ga", "Ga", "Ga", "Ga", "As", "As", "As", "As", "As", "Ga", "Ga", "Ga", "Ga", "Ga", "As", "As", "As", "As", "As", "Ga", "Ga", "Ga", "Ga", "Ga", "As", "As", "As", "As", "As", "Ga", "Ga", "Ga", "Ga", "Ga", "Co", "Si", "Co", "Si", "Co", "Si", "Si", "Co", "Si", "Si", "Si", "Si", "Co", "Co", "Co", "Co", "Si", "Co", "Co", "Co", "Co", "Si", "Si", "Si", "Si", "Si", "Si", "Si", "Co", "Co", "Co", "Co", "Co", "Co", "Co", "Co", "Si", "Si", "Si", "Si", "Si", "Si", "Si", "Si", "Co", "Co", "Co", "Co", "Co", "Co", "Co", "Co", "Si", "Si", "Si", "Si", "Si", "Si", "Si", "Si", "Co", "Co", "Co", "Co", "Co", "Co", "Co", "Co", "Si", "Si", "Si", "Si", "Si", "Si", "Si", "Si", "Co", "Co", "Co", "Co"], "cartesian_positions_angstrom": [[0.281, 4.047, -14.565], [-1.702, 10.034, -14.552], [2.276, 8.061, -14.556], [-3.701, 6.015, -14.547], [-3.537, 8.373, -14.482], [-1.552, 2.394, -14.466], [-5.545, 4.387, -14.468], [0.428, 6.387, -14.436], [-5.803, 7.016, -13.767], [0.388, 1.443, -13.715], [-3.83, 11.028, -13.693], [2.413, 5.484, -13.676], [0.192, 9.014, -13.636], [-1.585, 7.432, -13.632], [-3.586, 3.47, -13.605], [-1.828, 5.019, -13.55], [-4.038, 7.58, -12.445], [-6.022, 3.553, -12.43], [-1.946, 1.566, -12.366], [0.044, 5.577, -12.338], [-2.231, 9.181, -12.291], [1.817, 7.248, -12.216], [-0.179, 3.256, -12.204], [-4.161, 5.247, -12.068], [-6.234, 6.136, -11.746], [2.036, 4.464, -11.644], [0.069, 0.581, -11.575], [-4.049, 2.587, -11.547], [-4.198, 10.198, -11.55], [-0.144, 8.33, -11.525], [-2.241, 4.086, -11.361], [-1.918, 6.548, -11.108], [-2.039, 1.818, -9.994], [-2.511, 10.193, -9.861], [2.495, 6.042, -9.649], [-6.069, 6.072, -9.552], [-2.026, 4.014, -8.836], [-1.994, 7.984, -8.784], [1.992, 8.016, -8.381], [-6.018, 4.003, -8.321], [2.031, 4.084, -8.257], [-3.885, 3.952, -7.165], [-0.145, 4.056, -7.166], [-0.125, 8.019, -7.145], [-3.859, 7.967, -7.082], [-0.01, 0.027, -6.94], [-4.003, 1.985, -5.693], [-3.969, 5.955, -5.694], [-3.989, 9.986, -5.646], [-0.024, 2.078, -5.658], [-0.044, 6.03, -5.697], [2.005, 6.015, -4.253], [-2.005, 2.005, -4.253], [-2.005, 6.015, -4.253], [-2.005, 10.024, -4.253], [-6.015, 6.015, -4.253], [2.005, 8.019, -2.835], [-2.005, 4.01, -2.835], [-2.005, 8.019, -2.835], [-6.015, 4.01, -2.835], [2.005, 4.01, -2.835], [-4.01, 8.019, -1.418], [4.01, 8.019, -1.418], [0.0, 4.01, -1.418], [0.0, 8.019, -1.418], [-4.01, 4.01, -1.418], [-4.01, 10.024, 0.0], [0.0, 2.005, 0.0], [0.0, 6.015, 0.0], [-4.01, 2.005, 0.0], [-4.01, 6.015, 0.0], [-2.005, 6.015, 1.418], [-2.005, 10.024, 1.418], [-6.015, 6.015, 1.418], [2.005, 6.015, 1.418], [-2.005, 2.005, 1.418], [-2.005, 8.019, 2.835], [-6.015, 4.01, 2.835], [2.005, 4.01, 2.835], [2.005, 8.019, 2.835], [-2.005, 4.01, 2.835], [0.0, 4.01, 4.253], [0.0, 8.019, 4.253], [-4.01, 4.01, 4.253], [-4.01, 8.019, 4.253], [0.0, 0.0, 4.253], [-0.086, 5.999, 5.676], [-3.942, 2.033, 5.678], [-4.006, 5.978, 5.707], [-4.007, 10.032, 5.637], [0.011, 2.014, 5.712], [1.957, 5.993, 6.968], [-1.97, 10.09, 7.0], [-5.993, 5.98, 7.129], [-1.969, 2.083, 7.177], [-2.051, 5.919, 7.208], [-2.042, 8.076, 8.362], [2.007, 7.986, 8.392], [-5.964, 8.054, 8.441], [-6.076, 3.964, 8.611], [-1.939, 3.963, 8.86], [-0.029, 7.976, 9.689], [-3.968, 8.713, 9.697], [-4.209, 11.584, 9.982], [0.349, 3.99, 10.196], [-4.189, 3.716, 10.209], [-2.166, 3.911, 11.595], [-0.397, 5.804, 11.67], [-4.126, 9.973, 11.715], [-2.414, 1.51, 11.772], [-6.181, 5.979, 11.779], [-4.418, 7.54, 11.811], [-6.382, 3.559, 11.841], [-0.135, 8.016, 11.905], [-2.114, 9.017, 12.402], [1.891, 6.979, 12.434], [-4.101, 5.078, 12.438], [-0.137, 2.913, 12.437], [-4.376, 2.607, 12.544], [-0.364, 0.531, 12.553], [1.626, 4.574, 12.597], [-2.339, 6.573, 12.645], [-1.715, 4.742, 13.803], [-1.911, 2.418, 13.838], [-3.9, 8.434, 13.855], [-5.91, 4.41, 13.879], [0.096, 6.411, 13.878], [-5.771, 6.776, 13.874], [-3.743, 10.777, 13.889], [0.275, 8.832, 13.944], [-3.991, 3.418, 14.671], [2.01, 5.407, 14.677], [0.014, 1.383, 14.677], [-1.986, 7.423, 14.698], [0.222, 3.846, 14.733], [-3.785, 5.873, 14.751], [2.256, 7.867, 14.765], [-1.756, 9.884, 14.769], [-0.19, 8.016, 16.006], [-4.209, 10.013, 15.992], [-2.194, 4.002, 15.968], [-6.213, 6.009, 15.986], [-0.372, 5.654, 16.032], [-4.376, 7.666, 16.034], [-2.358, 1.653, 16.036], [-6.379, 3.655, 16.046], [1.908, 7.031, 16.857], [-2.102, 9.043, 16.856], [-0.099, 3.026, 16.844], [-4.106, 5.027, 16.843], [-2.328, 6.572, 16.91], [1.678, 4.567, 16.909], [-4.324, 2.566, 16.914], [-0.322, 0.56, 16.917], [0.109, 6.427, 18.138], [-3.905, 8.439, 18.137], [-1.894, 2.425, 18.138], [-5.907, 4.432, 18.139], [-1.727, 4.769, 18.186], [-5.741, 6.778, 18.188], [0.282, 8.782, 18.198], [-3.736, 10.788, 18.194], [-1.993, 7.413, 19.003], [2.014, 5.404, 19.018], [-3.997, 3.404, 19.009], [0.009, 1.4, 19.018], [0.24, 3.859, 19.064], [-3.777, 5.865, 19.053], [2.246, 7.866, 19.072], [-1.768, 9.879, 19.06], [-0.193, 8.007, 20.286], [-4.208, 10.021, 20.292], [-2.193, 3.996, 20.284], [-6.214, 6.014, 20.288], [-0.35, 5.654, 20.353], [-4.379, 7.669, 20.349], [-2.359, 1.648, 20.354], [-6.383, 3.66, 20.356], [1.918, 7.024, 21.187], [-2.107, 9.044, 21.156], [-0.087, 3.029, 21.185], [-4.111, 5.017, 21.147], [-2.323, 6.562, 21.177], [1.684, 4.574, 21.241], [-4.329, 2.559, 21.203], [-0.318, 0.562, 21.228]]}, "structure_relaxed_in_r2scan": {"lattice_angstrom": [[4.01, 8.019, 0.0], [-8.019, 4.01, 0.0], [3.805, 0.378, 36.977]], "species": ["Co", "Co", "Co", "Co", "Si", "Si", "Si", "Si", "Si", "Co", "Si", "Co", "Si", "Co", "Co", "Si", "Co", "Co", "Co", "Co", "Si", "Si", "Si", "Si", "Co", "Si", "Si", "Si", "Co", "Co", "Co", "Ga", "Ga", "Ga", "Ga", "Ga", "As", "As", "As", "As", "As", "Ga", "Ga", "Ga", "Ga", "Ga", "As", "As", "As", "As", "As", "Ga", "Ga", "Ga", "Ga", "Ga", "As", "As", "As", "As", "As", "Ga", "Ga", "Ga", "Ga", "Ga", "As", "As", "As", "As", "As", "Ga", "Ga", "Ga", "Ga", "Ga", "As", "As", "As", "As", "As", "Ga", "Ga", "Ga", "Ga", "Ga", "As", "As", "As", "As", "As", "Ga", "Ga", "Ga", "Ga", "Ga", "As", "As", "As", "As", "As", "Ga", "Ga", "Ga", "Ga", "Ga", "Co", "Si", "Co", "Si", "Co", "Si", "Si", "Co", "Si", "Si", "Si", "Si", "Co", "Co", "Co", "Co", "Si", "Co", "Co", "Co", "Co", "Si", "Si", "Si", "Si", "Si", "Si", "Si", "Co", "Co", "Co", "Co", "Co", "Co", "Co", "Co", "Si", "Si", "Si", "Si", "Si", "Si", "Si", "Si", "Co", "Co", "Co", "Co", "Co", "Co", "Co", "Co", "Si", "Si", "Si", "Si", "Si", "Si", "Si", "Si", "Co", "Co", "Co", "Co", "Co", "Co", "Co", "Co", "Si", "Si", "Si", "Si", "Si", "Si", "Si", "Si", "Co", "Co", "Co", "Co"], "cartesian_positions_angstrom": [[0.301, 4.06, -14.536], [-1.684, 10.049, -14.529], [2.294, 8.073, -14.535], [-3.677, 6.029, -14.517], [-3.511, 8.395, -14.48], [-1.532, 2.413, -14.471], [-5.518, 4.411, -14.472], [0.454, 6.406, -14.44], [-5.783, 7.014, -13.764], [0.406, 1.45, -13.699], [-3.809, 11.037, -13.691], [2.443, 5.495, -13.659], [0.22, 9.036, -13.65], [-1.555, 7.441, -13.615], [-3.547, 3.483, -13.599], [-1.796, 5.034, -13.557], [-4.025, 7.6, -12.441], [-6.004, 3.588, -12.437], [-1.92, 1.581, -12.356], [0.075, 5.594, -12.324], [-2.208, 9.218, -12.286], [1.832, 7.263, -12.207], [-0.182, 3.277, -12.224], [-4.148, 5.278, -12.094], [-6.235, 6.141, -11.739], [2.029, 4.463, -11.665], [0.083, 0.577, -11.571], [-4.053, 2.602, -11.578], [-4.193, 10.193, -11.532], [-0.11, 8.354, -11.549], [-2.246, 4.093, -11.369], [-1.886, 6.576, -11.162], [-2.085, 1.806, -9.999], [-2.539, 10.153, -9.832], [2.479, 6.03, -9.648], [-6.106, 6.028, -9.547], [-2.044, 4.016, -8.838], [-2.011, 7.953, -8.767], [1.983, 8.008, -8.367], [-6.021, 3.972, -8.306], [2.014, 4.061, -8.256], [-3.878, 3.938, -7.157], [-0.16, 4.048, -7.172], [-0.14, 8.012, -7.142], [-3.868, 7.957, -7.078], [-0.017, 0.022, -6.937], [-4.005, 1.978, -5.679], [-3.981, 5.947, -5.681], [-3.994, 9.98, -5.643], [-0.024, 2.076, -5.653], [-0.044, 6.021, -5.691], [2.005, 6.015, -4.253], [-2.005, 2.005, -4.253], [-2.005, 6.015, -4.253], [-2.005, 10.024, -4.253], [-6.015, 6.015, -4.253], [2.005, 8.019, -2.835], [-2.005, 4.01, -2.835], [-2.005, 8.019, -2.835], [-6.015, 4.01, -2.835], [2.005, 4.01, -2.835], [-4.01, 8.019, -1.418], [4.01, 8.019, -1.418], [0.0, 4.01, -1.418], [0.0, 8.019, -1.418], [-4.01, 4.01, -1.418], [-4.01, 10.024, 0.0], [0.0, 2.005, 0.0], [0.0, 6.015, 0.0], [-4.01, 2.005, 0.0], [-4.01, 6.015, 0.0], [-2.005, 6.015, 1.418], [-2.005, 10.024, 1.418], [-6.015, 6.015, 1.418], [2.005, 6.015, 1.418], [-2.005, 2.005, 1.418], [-2.005, 8.019, 2.835], [-6.015, 4.01, 2.835], [2.005, 4.01, 2.835], [2.005, 8.019, 2.835], [-2.005, 4.01, 2.835], [0.0, 4.01, 4.253], [0.0, 8.019, 4.253], [-4.01, 4.01, 4.253], [-4.01, 8.019, 4.253], [0.0, 0.0, 4.253], [-0.086, 6.002, 5.671], [-3.944, 2.029, 5.674], [-3.998, 5.98, 5.7], [-4.001, 10.03, 5.645], [0.017, 2.009, 5.704], [1.958, 5.983, 6.972], [-1.962, 10.084, 7.02], [-5.987, 5.976, 7.13], [-1.963, 2.066, 7.173], [-2.049, 5.905, 7.211], [-2.039, 8.063, 8.37], [2.02, 7.969, 8.391], [-5.957, 8.043, 8.437], [-6.062, 3.981, 8.625], [-1.903, 3.934, 8.825], [-0.02, 7.93, 9.695], [-3.961, 8.716, 9.704], [-4.206, 11.614, 10.025], [0.366, 3.992, 10.214], [-4.13, 3.724, 10.196], [-2.168, 3.903, 11.599], [-0.378, 5.812, 11.658], [-4.133, 9.954, 11.722], [-2.418, 1.517, 11.79], [-6.172, 5.972, 11.762], [-4.418, 7.525, 11.822], [-6.376, 3.534, 11.872], [-0.128, 8.032, 11.905], [-2.109, 9.023, 12.422], [1.89, 6.976, 12.443], [-4.091, 5.076, 12.434], [-0.132, 2.913, 12.44], [-4.373, 2.608, 12.53], [-0.366, 0.53, 12.489], [1.628, 4.571, 12.571], [-2.338, 6.587, 12.606], [-1.713, 4.76, 13.797], [-1.934, 2.427, 13.82], [-3.915, 8.441, 13.84], [-5.928, 4.432, 13.865], [0.08, 6.416, 13.867], [-5.772, 6.785, 13.879], [-3.761, 10.789, 13.895], [0.271, 8.838, 13.946], [-3.995, 3.426, 14.666], [2.01, 5.41, 14.669], [0.006, 1.385, 14.659], [-1.985, 7.424, 14.68], [0.229, 3.842, 14.692], [-3.783, 5.869, 14.716], [2.251, 7.852, 14.728], [-1.761, 9.881, 14.739], [-0.178, 8.021, 15.999], [-4.194, 10.017, 15.992], [-2.177, 4.014, 15.963], [-6.204, 6.019, 15.984], [-0.371, 5.651, 16.03], [-4.374, 7.664, 16.034], [-2.354, 1.658, 16.028], [-6.38, 3.658, 16.039], [1.903, 7.034, 16.842], [-2.108, 9.046, 16.842], [-0.104, 3.031, 16.829], [-4.109, 5.031, 16.828], [-2.339, 6.587, 16.878], [1.667, 4.579, 16.878], [-4.333, 2.582, 16.882], [-0.334, 0.577, 16.882], [0.096, 6.426, 18.136], [-3.921, 8.436, 18.138], [-1.91, 2.423, 18.135], [-5.924, 4.429, 18.136], [-1.734, 4.775, 18.181], [-5.746, 6.782, 18.184], [0.277, 8.786, 18.189], [-3.743, 10.792, 18.188], [-1.989, 7.412, 18.985], [2.017, 5.401, 19.0], [-3.996, 3.4, 18.994], [0.011, 1.397, 18.996], [0.245, 3.85, 19.041], [-3.774, 5.854, 19.03], [2.249, 7.859, 19.049], [-1.765, 9.87, 19.035], [-0.175, 8.012, 20.292], [-4.197, 10.023, 20.298], [-2.178, 4.003, 20.29], [-6.205, 6.016, 20.293], [-0.35, 5.659, 20.344], [-4.38, 7.67, 20.343], [-2.363, 1.653, 20.343], [-6.387, 3.657, 20.345], [1.916, 7.032, 21.17], [-2.112, 9.041, 21.133], [-0.094, 3.035, 21.161], [-4.114, 5.016, 21.124], [-2.336, 6.577, 21.155], [1.673, 4.594, 21.221], [-4.347, 2.571, 21.184], [-0.325, 0.58, 21.207]]}}, {"contact_face": "(100)", "contact_strains_percent": [2.3, 2.3], "area_angstrom2": 80.4, "formula": "As35Co56Ga40Si55", "electron_barrier_eV": 0.71, "hole_barrier_eV": 0.52, "interface_energy_J_per_m2": 1.92, "rough_electron_barriers_at_the_semiconductors_upper_and_lower_faces_from_the_field_in_its_middle_eV": [0.82, 0.59], "k_mesh": [4, 4, 1], "largest_force_eV_per_angstrom": 0.066, "relaxation_settled": true, "thickest_mixed_layer_angstrom": 0.0, "contact_atoms": 111, "contact_atoms_over_3.6_angstrom_from_the_semiconductors": 79, "structure_from_the_learned_potential": {"lattice_angstrom": [[4.01, 8.019, 0.0], [-8.019, 4.01, 0.0], [0.439, 2.319, 37.01]], "species": ["Co", "Co", "Co", "Co", "Si", "Si", "Si", "Si", "Si", "Co", "Co", "Si", "Co", "Si", "Si", "Co", "Co", "Co", "Co", "Co", "Si", "Si", "Si", "Si", "Co", "Si", "Si", "Co", "Si", "Si", "Co", "Co", "Ga", "Ga", "Ga", "Ga", "Ga", "As", "As", "As", "As", "As", "Ga", "Ga", "Ga", "Ga", "Ga", "As", "As", "As", "As", "As", "Ga", "Ga", "Ga", "Ga", "Ga", "As", "As", "As", "As", "As", "Ga", "Ga", "Ga", "Ga", "Ga", "As", "As", "As", "As", "As", "Ga", "Ga", "Ga", "Ga", "Ga", "As", "As", "As", "As", "As", "Ga", "Ga", "Ga", "Ga", "Ga", "As", "As", "As", "As", "As", "Ga", "Ga", "Ga", "Ga", "Ga", "As", "As", "As", "As", "As", "Ga", "Ga", "Ga", "Ga", "Ga", "Co", "Co", "Co", "Si", "Si", "Si", "Co", "Si", "Si", "Si", "Si", "Co", "Co", "Co", "Co", "Si", "Co", "Si", "Co", "Co", "Si", "Co", "Si", "Si", "Si", "Si", "Si", "Co", "Co", "Co", "Co", "Co", "Co", "Co", "Co", "Si", "Si", "Si", "Si", "Si", "Si", "Si", "Si", "Co", "Co", "Co", "Co", "Co", "Co", "Co", "Co", "Si", "Si", "Si", "Si", "Si", "Si", "Si", "Si", "Co", "Co", "Co", "Co", "Co", "Co", "Co", "Co", "Si", "Si", "Si", "Si", "Si", "Si", "Si", "Si", "Co", "Co", "Co", "Co"], "cartesian_positions_angstrom": [[1.905, 7.183, -14.785], [-0.082, 3.183, -14.781], [-4.093, 5.186, -14.75], [-2.107, 9.194, -14.74], [-3.757, 11.033, -14.693], [-1.738, 5.016, -14.687], [0.261, 9.032, -14.686], [-5.758, 7.017, -14.678], [-1.107, 1.264, -13.939], [-2.694, 3.072, -13.913], [-4.698, 9.064, -13.897], [-3.147, 7.262, -13.879], [-0.668, 7.07, -13.88], [0.879, 5.287, -13.864], [-5.148, 3.273, -13.848], [-6.66, 5.064, -13.81], [3.47, 7.474, -12.639], [1.441, 3.46, -12.597], [-0.557, 9.469, -12.573], [-2.512, 5.431, -12.558], [-2.969, 9.683, -12.442], [-4.826, 5.579, -12.429], [-0.876, 3.676, -12.442], [1.118, 7.694, -12.411], [-1.973, 1.709, -11.901], [-1.597, 7.495, -11.855], [2.507, 5.396, -11.794], [-3.967, 7.606, -11.782], [-3.523, 3.404, -11.768], [0.318, 1.427, -11.727], [0.054, 5.752, -11.719], [-5.931, 3.624, -11.65], [-5.884, 6.42, -10.225], [-1.686, 9.785, -10.171], [-1.551, 5.75, -9.976], [1.324, 6.049, -9.726], [-1.974, 1.971, -9.697], [-5.971, 4.1, -8.881], [-1.955, 7.914, -8.59], [1.964, 4.068, -8.436], [-1.971, 3.985, -8.366], [1.95, 7.971, -8.382], [-7.912, 3.964, -7.225], [-4.11, 4.038, -7.18], [-3.981, 8.048, -7.128], [-0.055, 8.047, -7.002], [0.03, 3.959, -6.955], [-4.036, 2.065, -5.678], [-4.02, 6.025, -5.715], [-3.973, 10.035, -5.708], [0.015, 1.91, -5.676], [-0.008, 6.014, -5.631], [2.005, 6.015, -4.253], [-2.005, 2.005, -4.253], [-2.005, 6.015, -4.253], [-2.005, 10.024, -4.253], [-6.015, 6.015, -4.253], [2.005, 8.019, -2.835], [-2.005, 4.01, -2.835], [-2.005, 8.019, -2.835], [-6.015, 4.01, -2.835], [2.005, 4.01, -2.835], [-4.01, 8.019, -1.418], [4.01, 8.019, -1.418], [0.0, 4.01, -1.418], [0.0, 8.019, -1.418], [-4.01, 4.01, -1.418], [-4.01, 10.024, 0.0], [0.0, 2.005, 0.0], [0.0, 6.015, 0.0], [-4.01, 2.005, 0.0], [-4.01, 6.015, 0.0], [-2.005, 6.015, 1.418], [-2.005, 10.024, 1.418], [-6.015, 6.015, 1.418], [2.005, 6.015, 1.418], [-2.005, 2.005, 1.418], [-2.005, 8.019, 2.835], [-6.015, 4.01, 2.835], [2.005, 4.01, 2.835], [2.005, 8.019, 2.835], [-2.005, 4.01, 2.835], [0.0, 4.01, 4.253], [0.0, 8.019, 4.253], [-4.01, 4.01, 4.253], [-4.01, 8.019, 4.253], [0.0, 0.0, 4.253], [0.016, 6.018, 5.691], [-4.092, 1.983, 5.661], [-3.957, 6.053, 5.689], [-4.024, 9.98, 5.697], [0.028, 2.021, 5.645], [-2.042, 1.987, 6.946], [-5.972, 6.167, 7.074], [2.004, 5.877, 7.141], [-1.955, 6.135, 7.161], [-2.057, 9.887, 7.178], [-6.084, 4.048, 8.277], [-1.983, 4.002, 8.322], [2.004, 7.991, 8.381], [-5.972, 8.021, 8.78], [-2.015, 7.99, 8.832], [-4.039, 3.959, 9.554], [-0.043, 0.546, 9.638], [-0.166, 3.555, 9.903], [0.179, 7.933, 9.988], [-4.474, 8.086, 11.092], [-2.064, 7.755, 11.377], [1.765, 5.813, 11.532], [-0.189, 1.805, 11.556], [-0.563, 5.933, 11.557], [-2.557, 2.044, 11.6], [-6.438, 3.998, 11.628], [-4.145, 3.769, 11.745], [-3.117, 5.769, 12.092], [-1.126, 9.756, 12.208], [2.909, 7.732, 12.218], [1.022, 3.71, 12.284], [-3.515, 10.025, 12.348], [0.477, 8.017, 12.367], [-1.504, 3.975, 12.427], [-5.556, 5.926, 12.465], [-5.335, 9.334, 13.59], [-3.662, 7.507, 13.608], [-1.352, 7.352, 13.611], [0.304, 5.523, 13.661], [-1.678, 1.49, 13.68], [-7.354, 5.334, 13.689], [-5.69, 3.483, 13.739], [-3.287, 3.326, 13.762], [-2.716, 9.583, 14.444], [1.316, 7.586, 14.47], [-4.663, 5.604, 14.484], [-0.671, 3.597, 14.49], [-4.239, 11.381, 14.555], [-6.226, 7.394, 14.557], [-2.221, 5.388, 14.566], [-0.225, 9.36, 14.57], [-2.088, 7.809, 15.774], [-4.084, 3.8, 15.823], [1.931, 5.796, 15.766], [-0.082, 1.796, 15.8], [-4.424, 7.978, 15.809], [-6.451, 3.972, 15.855], [-0.425, 5.982, 15.831], [-2.435, 1.953, 15.85], [-3.059, 5.713, 16.652], [-1.066, 9.712, 16.648], [0.953, 3.706, 16.65], [2.949, 7.702, 16.647], [-3.528, 9.935, 16.706], [-5.528, 5.936, 16.719], [0.487, 7.931, 16.716], [-1.518, 3.926, 16.72], [-3.664, 7.506, 17.934], [-5.674, 3.491, 17.948], [0.349, 5.501, 17.933], [-1.656, 1.483, 17.943], [-5.325, 9.335, 17.982], [-7.327, 5.33, 17.996], [-1.318, 7.34, 17.986], [-3.319, 3.325, 18.001], [-2.688, 9.602, 18.81], [-4.692, 5.596, 18.815], [1.324, 7.596, 18.812], [-0.675, 3.592, 18.809], [-6.231, 7.373, 18.866], [-4.227, 11.379, 18.864], [-2.227, 5.376, 18.862], [-0.224, 9.379, 18.864], [-2.086, 7.807, 20.09], [-4.096, 3.794, 20.095], [1.932, 5.794, 20.087], [-0.073, 1.792, 20.093], [-4.431, 7.97, 20.157], [-6.442, 3.96, 20.166], [-0.422, 5.971, 20.145], [-2.432, 1.957, 20.146], [-3.072, 5.706, 20.96], [-1.061, 9.716, 20.97], [0.96, 3.699, 20.976], [2.943, 7.705, 20.956], [-3.52, 9.931, 21.02], [-5.528, 5.932, 21.032], [0.487, 7.934, 21.012], [-1.516, 3.924, 20.994]]}, "structure_relaxed_in_r2scan": {"lattice_angstrom": [[4.01, 8.019, 0.0], [-8.019, 4.01, 0.0], [0.449, 2.335, 36.994]], "species": ["Co", "Co", "Co", "Co", "Si", "Si", "Si", "Si", "Si", "Co", "Co", "Si", "Co", "Si", "Si", "Co", "Co", "Co", "Co", "Co", "Si", "Si", "Si", "Si", "Co", "Si", "Si", "Co", "Si", "Si", "Co", "Co", "Ga", "Ga", "Ga", "Ga", "Ga", "As", "As", "As", "As", "As", "Ga", "Ga", "Ga", "Ga", "Ga", "As", "As", "As", "As", "As", "Ga", "Ga", "Ga", "Ga", "Ga", "As", "As", "As", "As", "As", "Ga", "Ga", "Ga", "Ga", "Ga", "As", "As", "As", "As", "As", "Ga", "Ga", "Ga", "Ga", "Ga", "As", "As", "As", "As", "As", "Ga", "Ga", "Ga", "Ga", "Ga", "As", "As", "As", "As", "As", "Ga", "Ga", "Ga", "Ga", "Ga", "As", "As", "As", "As", "As", "Ga", "Ga", "Ga", "Ga", "Ga", "Co", "Co", "Co", "Si", "Si", "Si", "Co", "Si", "Si", "Si", "Si", "Co", "Co", "Co", "Co", "Si", "Co", "Si", "Co", "Co", "Si", "Co", "Si", "Si", "Si", "Si", "Si", "Co", "Co", "Co", "Co", "Co", "Co", "Co", "Co", "Si", "Si", "Si", "Si", "Si", "Si", "Si", "Si", "Co", "Co", "Co", "Co", "Co", "Co", "Co", "Co", "Si", "Si", "Si", "Si", "Si", "Si", "Si", "Si", "Co", "Co", "Co", "Co", "Co", "Co", "Co", "Co", "Si", "Si", "Si", "Si", "Si", "Si", "Si", "Si", "Co", "Co", "Co", "Co"], "cartesian_positions_angstrom": [[1.894, 7.188, -14.754], [-0.103, 3.185, -14.743], [-4.096, 5.177, -14.721], [-2.112, 9.188, -14.712], [-3.761, 11.02, -14.678], [-1.739, 5.0, -14.684], [0.257, 9.019, -14.678], [-5.769, 6.999, -14.652], [-1.117, 1.254, -13.936], [-2.716, 3.051, -13.899], [-4.712, 9.041, -13.886], [-3.158, 7.246, -13.89], [-0.679, 7.046, -13.864], [0.879, 5.275, -13.857], [-5.153, 3.252, -13.851], [-6.68, 5.035, -13.8], [3.457, 7.467, -12.611], [1.432, 3.444, -12.55], [-0.56, 9.457, -12.549], [-2.51, 5.419, -12.542], [-2.965, 9.687, -12.446], [-4.824, 5.566, -12.437], [-0.879, 3.661, -12.446], [1.125, 7.675, -12.421], [-1.993, 1.705, -11.899], [-1.617, 7.492, -11.88], [2.528, 5.401, -11.783], [-3.969, 7.599, -11.789], [-3.527, 3.399, -11.768], [0.309, 1.437, -11.738], [0.029, 5.756, -11.725], [-5.908, 3.618, -11.645], [-5.918, 6.452, -10.236], [-1.712, 9.849, -10.127], [-1.522, 5.786, -9.954], [1.306, 6.028, -9.737], [-1.978, 1.975, -9.701], [-5.958, 4.134, -8.857], [-1.96, 7.931, -8.58], [1.972, 4.074, -8.414], [-1.956, 3.991, -8.367], [1.95, 7.961, -8.398], [-7.917, 3.97, -7.23], [-4.095, 4.043, -7.178], [-3.979, 8.056, -7.117], [-0.043, 8.049, -7.004], [0.034, 3.956, -6.95], [-4.032, 2.066, -5.672], [-4.016, 6.027, -5.707], [-3.974, 10.047, -5.699], [0.01, 1.908, -5.667], [-0.004, 6.017, -5.632], [2.005, 6.015, -4.253], [-2.005, 2.005, -4.253], [-2.005, 6.015, -4.253], [-2.005, 10.024, -4.253], [-6.015, 6.015, -4.253], [2.005, 8.019, -2.835], [-2.005, 4.01, -2.835], [-2.005, 8.019, -2.835], [-6.015, 4.01, -2.835], [2.005, 4.01, -2.835], [-4.01, 8.019, -1.418], [4.01, 8.019, -1.418], [0.0, 4.01, -1.418], [0.0, 8.019, -1.418], [-4.01, 4.01, -1.418], [-4.01, 10.024, 0.0], [0.0, 2.005, 0.0], [0.0, 6.015, 0.0], [-4.01, 2.005, 0.0], [-4.01, 6.015, 0.0], [-2.005, 6.015, 1.418], [-2.005, 10.024, 1.418], [-6.015, 6.015, 1.418], [2.005, 6.015, 1.418], [-2.005, 2.005, 1.418], [-2.005, 8.019, 2.835], [-6.015, 4.01, 2.835], [2.005, 4.01, 2.835], [2.005, 8.019, 2.835], [-2.005, 4.01, 2.835], [0.0, 4.01, 4.253], [0.0, 8.019, 4.253], [-4.01, 4.01, 4.253], [-4.01, 8.019, 4.253], [0.0, 0.0, 4.253], [0.019, 6.018, 5.679], [-4.096, 1.988, 5.655], [-3.959, 6.044, 5.682], [-4.02, 9.985, 5.693], [0.028, 2.018, 5.646], [-2.045, 1.984, 6.938], [-5.974, 6.16, 7.081], [2.005, 5.868, 7.138], [-1.949, 6.148, 7.145], [-2.055, 9.876, 7.182], [-6.078, 4.034, 8.298], [-1.956, 4.006, 8.303], [1.996, 7.994, 8.368], [-5.963, 8.015, 8.777], [-2.046, 7.979, 8.82], [-4.0, 3.964, 9.541], [-0.054, 0.592, 9.628], [-0.16, 3.586, 9.919], [0.149, 7.912, 9.979], [-4.497, 8.09, 11.154], [-2.07, 7.738, 11.396], [1.758, 5.828, 11.548], [-0.212, 1.812, 11.553], [-0.583, 5.933, 11.574], [-2.562, 2.062, 11.611], [-6.464, 3.98, 11.65], [-4.169, 3.768, 11.727], [-3.108, 5.755, 12.126], [-1.137, 9.742, 12.213], [2.909, 7.724, 12.215], [1.03, 3.703, 12.291], [-3.508, 10.034, 12.345], [0.48, 8.027, 12.338], [-1.511, 3.977, 12.438], [-5.558, 5.912, 12.453], [-5.326, 9.337, 13.605], [-3.664, 7.525, 13.6], [-1.346, 7.362, 13.613], [0.308, 5.537, 13.639], [-1.68, 1.504, 13.663], [-7.357, 5.338, 13.693], [-5.687, 3.497, 13.735], [-3.293, 3.334, 13.758], [-2.709, 9.587, 14.454], [1.321, 7.593, 14.467], [-4.654, 5.604, 14.481], [-0.655, 3.597, 14.493], [-4.24, 11.379, 14.536], [-6.224, 7.39, 14.531], [-2.218, 5.39, 14.539], [-0.228, 9.368, 14.536], [-2.079, 7.793, 15.77], [-4.081, 3.784, 15.826], [1.936, 5.786, 15.763], [-0.08, 1.78, 15.806], [-4.422, 7.973, 15.814], [-6.453, 3.975, 15.865], [-0.422, 5.98, 15.834], [-2.433, 1.954, 15.855], [-3.055, 5.712, 16.646], [-1.066, 9.714, 16.639], [0.958, 3.707, 16.642], [2.948, 7.704, 16.641], [-3.518, 9.942, 16.687], [-5.507, 5.944, 16.695], [0.5, 7.94, 16.692], [-1.499, 3.936, 16.697], [-3.664, 7.521, 17.94], [-5.676, 3.507, 17.955], [0.351, 5.518, 17.94], [-1.657, 1.5, 17.95], [-5.321, 9.342, 17.986], [-7.323, 5.338, 17.997], [-1.313, 7.346, 17.987], [-3.314, 3.331, 18.0], [-2.689, 9.602, 18.799], [-4.692, 5.596, 18.804], [1.325, 7.595, 18.801], [-0.671, 3.591, 18.798], [-6.241, 7.37, 18.851], [-4.242, 11.376, 18.849], [-2.232, 5.37, 18.848], [-0.233, 9.374, 18.848], [-2.084, 7.799, 20.101], [-4.093, 3.785, 20.104], [1.936, 5.781, 20.106], [-0.07, 1.781, 20.106], [-4.432, 7.972, 20.153], [-6.442, 3.962, 20.161], [-0.419, 5.972, 20.144], [-2.43, 1.958, 20.143], [-3.072, 5.711, 20.941], [-1.061, 9.723, 20.952], [0.963, 3.706, 20.965], [2.946, 7.711, 20.948], [-3.508, 9.939, 21.004], [-5.509, 5.941, 21.018], [0.507, 7.944, 21.0], [-1.503, 3.931, 20.979]]}}], "notes_on_the_results": {"notes": ["the search could add or remove atoms at the chemical potentials given, as if from a reservoir, and the interface energy includes what that gained; had the two crystals been their only source, with pure elements left over, the same cells would give 2.17 J/m², or less if those elements reacted in turn", "the calculated gap is 0.2 to 0.4 eV narrower than the measured one"]}, "run_times": ["structure search with the learned potential PET-MAD, 2 runs (186 atoms): 693 to 1,343 s each on 16 vCPUs (AMD EPYC, Intel Xeon).", "r²SCAN relaxation in our DFT code, 2 runs (186 atoms): 319 to 396 s each on 16 vCPUs (AMD EPYC, Intel Xeon).", "r²SCAN single point in our DFT code (186 atoms): 1,044 s on 60 vCPUs (AMD EPYC).", "r²SCAN single point in our DFT code (186 atoms): 324 s on 60 vCPUs (AMD EPYC)."]}